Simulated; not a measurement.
{"formula": "Ba2Zn2Ga2Cr7Sn2O22", "space_group": "P-3m1", "property": "electric field gradients and quadrupole couplings", "method": {"name": "r²SCAN+U (U = 1 eV on Cr)", "program": "dft", "known_error": "In our tests on 74 crystals, none a known magnet or with a U, 83 quadrupole couplings lay typically 10% from the measured ones, but small ones can be far off, and in four salts with nearly degenerate d orbitals Fe's Mössbauer splittings were mostly 1.6 to 3 times too large."}, "notes": ["The gradients are for atoms at rest. Vzz is the tensor's principal value of largest size. A coupling is the size of eQVzz/h, for the isotope's tabulated quadrupole moment Q (Stone, IAEA, INDC(NDS)-0833, 2021). A site's number counts its element's sites in the structure's order.", "Spin–orbit coupling is left out, which can move the gradients at and beside Sn. In our tests it moved some heavy elements' by next to nothing, and Bi's in Bi₂Se₃ by over half.", "The gradients are those of the magnetic state, whose order, uneven filling of the orbitals or slight distortion can give a site a gradient or an asymmetry that the structure's symmetry forbids. Where it makes a site's atoms differ, the largest is given. An NQR line leaves out the hyperfine field of that order, which would split it.", "The remaining notes are on the crystal's structure and ground state.", "r²SCAN+U can choose the wrong magnetic order, or give one to a crystal that really has none."], "caution": "Some of these results are doubtful; see the notes after them.", "values": {"sites": {"Ba": {"Vzz_1e21_V_per_m2": 2.32, "asymmetry": 0.0, "isotope": "137Ba", "quadrupole_coupling_size_MHz": 13.3, "highest_NQR_line_MHz": 6.63}, "Zn": {"Vzz_1e21_V_per_m2": 1.48, "asymmetry": 0.0, "isotope": "67Zn", "quadrupole_coupling_size_MHz": 4.36, "highest_NQR_line_MHz": 1.31}, "Ga": {"Vzz_1e21_V_per_m2": 7.8, "asymmetry": 0.0, "Vzz_axis": "along c (towards a neighbouring O)", "isotope": "69Ga", "quadrupole_coupling_size_MHz": 32.3, "highest_NQR_line_MHz": 16.1}, "Cr1": {"Vzz_1e21_V_per_m2": -0.5, "asymmetry": 0.0, "isotope": "53Cr", "quadrupole_coupling_size_MHz": 1.81, "highest_NQR_line_MHz": 0.903}, "Cr2": {"Vzz_1e21_V_per_m2": 1.57, "asymmetry": 0.75, "isotope": "53Cr", "quadrupole_coupling_size_MHz": 5.68, "highest_NQR_line_MHz": 3.1}, "Sn": {"Vzz_1e21_V_per_m2": 1.69, "asymmetry": 0.0}, "O1": {"Vzz_1e21_V_per_m2": 2.51, "asymmetry": 0.0, "isotope": "17O", "quadrupole_coupling_size_MHz": 1.55, "highest_NQR_line_MHz": 0.465}, "O2": {"Vzz_1e21_V_per_m2": 2.21, "asymmetry": 0.0, "isotope": "17O", "quadrupole_coupling_size_MHz": 1.37, "highest_NQR_line_MHz": 0.411}, "O3": {"Vzz_1e21_V_per_m2": 2.13, "asymmetry": 0.22, "isotope": "17O", "quadrupole_coupling_size_MHz": 1.32, "highest_NQR_line_MHz": 0.391}, "O4": {"Vzz_1e21_V_per_m2": 7.72, "asymmetry": 0.49, "isotope": "17O", "quadrupole_coupling_size_MHz": 4.78, "highest_NQR_line_MHz": 1.37}, "O5": {"Vzz_1e21_V_per_m2": -5.22, "asymmetry": 0.98, "isotope": "17O", "quadrupole_coupling_size_MHz": 3.23, "highest_NQR_line_MHz": 0.857}}}, "structure": {"cell": {"a": 5.881, "c": 14.231}, "sites": [["Ba", "2d", "1/3", "2/3", 0.4247], ["Zn", "2d", "1/3", "2/3", 0.9551], ["Ga", "2c", 0, 0, 0.3728], ["Cr", "1a", 0, 0, 0], ["Cr", "6i", 0.1685, 0.8315, 0.1688], ["Sn", "2d", "1/3", "2/3", 0.6826], ["O", "2c", 0, 0, 0.2396], ["O", "2d", "1/3", "2/3", 0.0952], ["O", "6i", 0.1509, 0.8491, 0.9121], ["O", "6i", 0.1733, 0.8267, 0.5931], ["O", "6i", 0.493, 0.507, 0.2409]], "relaxed_in": "r²SCAN+U (U = 1 eV on Cr)", "starting_structure": "a calculated one from the Materials Project"}, "ground_state": {"method": "r²SCAN+U", "program": "dft", "energy_above_hull_meV_per_atom": 0, "magnetic_order": "ferrimagnetic", "kind_of_order_is_decided_in_this_method": false}, "notes_on_the_results": {"notes": ["By Löwdin's projections, Ga's p orbital along the axis of Vzz holds 0.41 electrons, and the two across it 0.46 each on average. These counts move charge from anions to cations, so they compare only between sites with like neighbours, and to about 0.03 electron. In our tests an imbalance of under 0.2 electron followed the gradient poorly.", "At Ba, Zn, Cr1, Cr2, Sn, O1, O2, O3, O4 and O5, a coarser mesh of k-points may change the gradient by up to a quarter, or by 0.04 × 10²¹ V/m² where it is small.", "Where the asymmetry is near 1, Vzz's sign and axis say little.", "The remaining notes are on the crystal's structure and ground state.", "The magnetic order is undecided, since the lowest states are too close to rank with confidence.", "The electrons with a U may settle in several states, and this is the lowest that a search found in this cell.", "The ground state's Fermi level lies less than 0.1 eV below a gap of about 2.3 eV, with 1 hole between them for every 37 atoms. A functional without exact exchange, or a high symmetry, can spread out a carrier that the real crystal traps.", "The crystal comes out as a metal with its U, which suits insulators: a U favours moments, and an order of charges or orbitals that would open a gap can be missed."]}, "run_times": {"this_property": ["r²SCAN+U single point with electric field gradients, 2 runs (37 atoms, spin-polarised): 69 s (144 k-points) and 74 s (243 k-points) on 16 vCPUs (AMD EPYC).", "r²SCAN+U single point (37 atoms, 288 k-points, spin-polarised): 2.1 min on 16 vCPUs (AMD EPYC).", "Together these used 72 vCPU-minutes."]}}